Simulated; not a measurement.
{"formula": "NaClO2·3H2O", "space_group": "P-1", "property": "relaxed structure and formation energy", "method": {"name": "r²SCAN+rVV10", "program": "dft", "known_error": "On molecular and organic crystals with hydrogen in our tests, none with a Hubbard U, it put 14 formation energies 0.1 eV per atom below their measured enthalpies, and made volumes 5% too small, on average. Its competing phases and elements may have used any of our builds. Put on one zero, their energies agreed within 0.13 meV per atom in nine of ten, but about one magnetic run in fifty ended in another state."}, "notes": ["A learned potential took the relaxation's first steps, and DFT finished it. No distortion of lower symmetry was looked for, except any that an order of spins or orbitals brings, so the crystal may be unstable against one.", "The hull is built from a list of measured and predicted phases of these elements, in the same method. Most of those were relaxed by a learned potential and then loosely by DFT, which in a few left the potential's cell as it was.", "The formation energy leaves out zero-point energy, which matters with so much hydrogen.", "A label such as H1 counts that element's sites, in the structure's order.", "The formation energy is relative to bcc Na, H₂ molecules, Cl₂ molecules and O₂ molecules.", "Our list of phases has no other structure of this formula, so none was compared.", "The gap in r²SCAN+rVV10 is typically 20 to 30% too narrow, by our tests."], "values": {"formation_energy_eV_per_atom": -0.983, "energy_above_hull_meV_per_atom": 96, "cohesive_energy_eV_per_atom": 3.35, "band_gap_eV": 3.49, "gap_is_direct": false, "least_direct_gap_eV": 3.56, "density_g_per_cm3": 1.85, "volume_Å3_per_atom": 9.95, "magnetic_order": "none", "dimensions_of_bonding": 1, "is_polar": false, "nearest_neighbours_Å": {"H–O": 0.97, "Cl–O": 1.57, "Na–O": 2.33}, "neighbours": {"Na": "6 O at 2.33 to 2.41 Å [NaO₆ octahedron, angles 79 to 101°]", "H1, H2, H3, H5 and H6": "1 O at 0.97 to 0.98 Å, facing 1 O at 1.78 to 1.90 Å (O–H···O 170 to 175°)", "H4": "1 O at 0.98 Å, facing 1 O at 1.72 Å (O–H···O 173°)", "Cl": "2 O at 1.57 and 1.58 Å (108° apart)", "O1": "2 H at 0.98 Å (107° apart) and 1 Na at 2.34 Å", "O2 and O4": "2 H at 0.97 to 0.98 Å (105° apart) and 2 Na at 2.33 to 2.41 Å (Na–O–Na 84 to 93°)", "O3": "1 Cl at 1.58 Å", "O5": "1 Cl at 1.57 Å and 1 Na at 2.36 Å"}, "shortest_distances_of_other_pairs_Å": {"Na–Na": 3.2}, "lowest_mixture_of_other_formulas": [{"formula": "H2O", "space_group": "R-3", "share_of_atoms": 0.692, "formation_energy_eV_per_atom": -1.067, "structure_is_from": "the Materials Project"}, {"formula": "O2", "space_group": "C2/m", "share_of_atoms": 0.154, "formation_energy_eV_per_atom": -0.068, "structure_is_from": "the Materials Project"}, {"formula": "NaCl", "space_group": "Fm-3m", "share_of_atoms": 0.154, "formation_energy_eV_per_atom": -2.147, "structure_is_from": "the Materials Project"}], "energy_above_that_mixture_meV_per_atom": 96}, "measured": ["Measured at an unlisted temperature: a = 5.504 Å, b = 6.441 Å, c = 8.842 Å, α = 71.94°, β = 87.64° and γ = 70.78° (Tazzoli et al., Acta Crystallographica B 31, 1032, 1975; COD 2106604). The relaxed volume is 7.8% smaller. In the measured cell, the relaxed fractional coordinates put every atom within 0.17 Å of its measured place.", "Measured: volume 10.80 Å³/atom (diffraction)."], "structure": {"cell": {"a": 5.301, "b": 6.348, "c": 8.625, "alpha": 72.03, "beta": 86.16, "gamma": 69.78}, "sites": [["Na", "2i", 0.2326, 0.0459, 0.1014], ["H", "2i", 0.0968, 0.9391, 0.6461], ["H", "2i", 0.124, 0.8143, 0.4342], ["H", "2i", 0.2005, 0.1832, 0.7591], ["H", "2i", 0.2392, 0.5952, 0.0684], ["H", "2i", 0.3125, 0.3778, 0.7615], ["H", "2i", 0.3601, 0.7253, 0.9153], ["Cl", "2i", 0.3904, 0.3264, 0.3766], ["O", "2i", 0.0114, 0.9111, 0.3352], ["O", "2i", 0.2153, 0.7517, 0.99], ["O", "2i", 0.3153, 0.663, 0.6243], ["O", "2i", 0.3211, 0.2172, 0.8217], ["O", "2i", 0.3219, 0.3168, 0.2053]], "relaxed_in": "r²SCAN+rVV10", "before_relaxation": {"source": "a measured one from the Crystallography Open Database", "space_group": "P-1", "cell": {"a": 5.504, "b": 6.441, "c": 8.842, "alpha": 71.94, "beta": 87.64, "gamma": 70.78}, "sites": [["Na", "2i", 0.2363, 0.0417, 0.1047], ["H", "2i", 0.0966, 0.9531, 0.6572], ["H", "2i", 0.1208, 0.8214, 0.4346], ["H", "2i", 0.21, 0.1784, 0.771], ["H", "2i", 0.2349, 0.6005, 0.0683], ["H", "2i", 0.3224, 0.3722, 0.7611], ["H", "2i", 0.3434, 0.742, 0.9261], ["Cl", "2i", 0.4056, 0.3159, 0.3681], ["O", "2i", 0.0191, 0.901, 0.3351], ["O", "2i", 0.2009, 0.7523, 0.9902], ["O", "2i", 0.312, 0.6767, 0.6331], ["O", "2i", 0.3262, 0.2205, 0.8241], ["O", "2i", 0.3292, 0.3132, 0.2013]]}}, "notes_on_the_results": {"notes": ["Its volume ends 8% smaller than in the measured structure from which it began. The calculation leaves out thermal and zero-point expansion.", "Through its 6 O, Na shares edges with 2 Na. That count leaves out Cl.", "The strongest bonds, judged by their lengths, form chains, and the shortest contact between those is H–O at 1.72 Å. Between atoms other than H it is O–O at 2.70 Å.", "No moments survive from a start with parallel spins.", "The band gap is indirect, from the zone-boundary point k = (0, 0.5, 0) to the zone-boundary point k = (0.5, 0, −0.5). The least direct gap lies at a point near k = (0.53, 0.09, −0.39). Here k is in the reciprocal axes of the conventional cell."]}, "run_times": {"relaxation_and_ground_state": ["The learned potential PET-MAD, first guess at the structure, which DFT may not use (26 atoms): 18 s on 4 vCPUs (AMD EPYC).", "r²SCAN+rVV10 single point (26 atoms, 48 k-points, spin-polarised): 10 s on 16 vCPUs (AMD EPYC).", "r²SCAN+rVV10 relaxation, 2 runs (26 atoms): 14 s (168 k-points, 2 steps) and 20 s (48 k-points, 10 steps) on 16 vCPUs (AMD EPYC).", "r²SCAN+rVV10 single point with band energies, 3 runs (26 atoms, 48 k-points): from 8 s (bands at 31 k-points) to 13 s (bands at 155 k-points) on 16 vCPUs (AMD EPYC), summing to 30 s.", "Together these used 21 vCPU-minutes."]}}